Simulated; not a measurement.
{"formula": "BeSe", "space_group": "P6_3mc", "property": "point defect", "of": {"defect": "Be vacancy"}, "method": {"name": "HSE06 supercell at one k-point, with the atoms held where r²SCAN left them after a search in PBEsol, and corrected for its size", "program": "VASP 6.6.1, with our DFT code for the band gap and the permittivities, and pydefect 0.10.1 for the correction", "known_error": "This sort of defect wasn't checked systematically, but donors' levels deeper than 0.1 eV were 0.3 eV from measured ones on average, and anion vacancies' 0.5 eV; it binds localised holes less deeply than our study in r²SCAN, by up to 2 eV in the widest gaps."}, "notes": ["Charges from +4 to −2 were calculated, in a supercell of 56 atoms whose images lie 9.6 Å apart. There, at one mean-value k-point, away from Γ, VASP relaxed 38 defect structures with PBEsol, and then, with r²SCAN, the best at each charge that the defect held. A relaxation stops, often at its first step in the second functional, once it is predicted to gain under 4 meV more in the first or 8 meV in the second, and that gain is counted. One that runs out of steps may have up to 50 meV left. The size correction (after Kumagai and Oba) uses a static permittivity of 7.3 to 7.7 by axis.", "At a charge of 0 or above, the vacancy's holes can bond the anions around it in many ways. So further starting structures brought those anions together, or moved one towards the empty site. The most promising new structures, if any, were also relaxed in r²SCAN, and count where it finds them clearly lower. A still lower one isn't ruled out.", "The remaining notes are on the crystal's structure and ground state.", "The gap in r²SCAN is typically 20 to 30% too narrow, by our tests."], "caution": "Some of these results are doubtful; see the notes after them.", "values": {"host_band_gap_eV": 4.12, "stable_charges": null, "transition_levels": [{"charges": "+2/0", "above_valence_band_eV": null, "below_conduction_band_eV": null}, {"charges": "0/-1", "above_valence_band_eV": null, "below_conduction_band_eV": null}, {"charges": "-1/-2", "above_valence_band_eV": 1.12, "below_conduction_band_eV": 3.0}]}, "structure": {"cell": {"a": 3.64, "c": 6.004}, "sites": [["Be", "2b", "1/3", "2/3", 0], ["Se", "2b", "1/3", "2/3", 0.3738]], "relaxed_in": "r²SCAN", "starting_structure": "a calculated one from the Alexandria database"}, "ground_state": {"method": "r²SCAN", "program": "our DFT code", "energy_above_hull_meV_per_atom": 7, "magnetic_order": "none"}, "notes_on_the_results": {"notes": ["VASP then ran HSE06 on three of the defect's structures and on the perfect cell, with the atoms held. Those are the states that were stable in r²SCAN or might become so, and the hybrid hasn't tested any other charge. The valence-band top is the perfect cell's highest level, moved by r²SCAN's step from its k-point to the true top, and the gap of 4.1 eV is HSE06's by our DFT code.", "As the Fermi level rises through the gap, the defect's charge seems to go from +2 to 0, then −1, then −2. (+2/0) isn't settled: at a charge of 0, a further hole may well be held like the one before it, but this method can't show by how much. The charge of +2 may not be stable at all, since the state at a charge of 0 may lie lower. (0/−1) isn't settled: at a charge of 0, a further hole may well be held like the one before it, but this method can't show by how much. (−1/−2) lies 1.12 eV above the valence-band top and 3.00 eV below the conduction-band bottom.", "Counting from the valence-band top, the study from r²SCAN's energies, in the same gap, has (0/−1) not settled; (−1/−2) at 1.45 eV. That study's energy at a charge of −1 isn't plain r²SCAN's, whose self-interaction tends to spread a carrier. The trapped hole's energy is taken from its orbital, as calculated in the same structure without that carrier.", "At a charge of −2, its 4 nearest Se (at first 2.24 Å away) move about 0.05 Å outwards. At a charge of −1, with one unpaired electron and 43% of the atoms' spin on one Se, its 4 nearest Se (at first 2.24 Å away) move by under 0.05 Å on average. At a charge of +2, one Se atom nearby moves 2.6 Å, into the empty site, and then has 3 Se at 2.47 to 2.52 Å.", "With self-interaction taken out, the study in r²SCAN traps a hole 1.45 eV from the valence-band top, at a charge of −1. Methods can differ by half an eV or more on such a carrier, even on one structure.", "These further numbers aren't settled. By HSE06's own states, at +2, −1 and −2, (+2/−1) lies 0.09 eV above the valence-band top.", "At a charge of +2 it has in effect become Se on Be's site beside a vacancy of Se. No barrier to that change was calculated, so a plain vacancy may persist, with other levels. Only the nearest neighbours are listed, so longer bonds may be left out.", "HSE06 often makes so wide a gap too narrow, by a few tenths of an eV or, in the widest, by over 2 eV, so levels may lie further from one edge or both than is given, and one just inside the true gap may be missed.", "The remaining notes are on the crystal's structure and ground state.", "The crystal lies 7 meV per atom above another structure of this formula, one from the Materials Project in space group F-43m."]}, "run_times": {"this_property": ["Our DFT code, r²SCAN single point (4 atoms, 196 k-points): 4 s on 4 vCPUs (Intel Xeon).", "Our DFT code, HSE06 single point with band energies (4 atoms, 75 k-points, bands at 4 k-points): 7 s on 16 vCPUs (AMD EPYC).", "Our DFT code, r²SCAN single point with band energies (4 atoms, 320 k-points, bands at 4 k-points): 4 s on 4 vCPUs (Intel Xeon).", "Our DFT code, r²SCAN DFPT Γ-point phonons, permittivity and Born charges with their ground state (4 atoms, 196 k-points, further k-points of its own for the field's response): 19 s on 4 vCPUs (AMD EPYC).", "pydefect, finite-size charge corrections, 49 runs: 2 to 5 s each on 4 vCPUs, summing to 2.3 min.", "Its runs, timed or not, include those on the perfect crystal, and the semilocal search for the defect's structures."]}}